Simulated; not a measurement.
{"formula": "FeAsO4", "space_group": "P2_1/c", "property": "infrared spectrum", "method": {"name": "r²SCAN+U (U = 2.5 eV on Fe), from the harmonic vibrations at Γ and the Born charges, with those charges from Berry phases, and with the electronic permittivity in HSE06", "program": "dft", "known_error": "In our tests of r²SCAN on 200 measured infrared and Raman lines of 41 crystals, half of the frequencies were within 1.6% and nine in ten within 7%, soft ones worst, but no intensity was compared with a measurement; none of those tests was on a magnet."}, "notes": ["In our tests HSE06's electronic permittivity was 5% below the measured one in MnO, and 7 to 25% below PBEsol+U's in four oxides.", "By symmetry, the optical modes are 18Ag + 18Bg, seen in Raman spectra alone; and 17Au + 16Bu, seen in infrared spectra alone.", "Only a few kinds of bond are examined in naming a mode's motion, so it may also stretch others.", "The lines are at their harmonic, transverse frequencies. Stability away from Γ wasn't calculated. Intensities are areas, averaged over directions and for a mole of the formula as it's written. A relative one has the largest as 100, and is null where symmetry forbids the line. Brackets give the direction of the field that is absorbed. Only the main shares of the kinetic energy are given.", "The remaining notes are on the crystal's structure and ground state.", "In our tests on oxides, the gap in r²SCAN with a U missed measured ones by 0.5 eV on average, and was about as often too wide as too narrow.", "r²SCAN+U can choose the wrong magnetic order, or give one to a crystal that really has none."], "caution": "The crystal's structure or ground state is in some doubt; see the notes after the results.", "structure": {"cell": {"a": 5.04, "b": 8.133, "c": 7.991, "beta": 113.24}, "sites": [["Fe", "4e", 0.0895, 0.0398, 0.3252], ["As", "4e", 0.3491, 0.7022, 0.5744], ["O", "4e", 0.1339, 0.6256, 0.0242], ["O", "4e", 0.2353, 0.5781, 0.3923], ["O", "4e", 0.308, 0.2365, 0.3673], ["O", "4e", 0.3268, 0.6038, 0.7524]], "relaxed_in": "r²SCAN+U (U = 2.5 eV on Fe)", "starting_structure": "a measured one from the Crystallography Open Database"}, "values": {"infrared_active_lines": 33, "strongest_line_cm-1": 835, "its_intensity_km_per_mol": 982, "total_intensity_km_per_mol": 5205, "highest_polar_longitudinal_frequency_cm-1": 990, "lines": [{"frequency_cm-1": 85, "symmetry": "Ag", "relative_intensity": null, "raman_active": true, "kinetic_energy": "O 59%, As 36%", "motion": "shifts AsO₄ groups"}, {"frequency_cm-1": 101, "symmetry": "Ag", "relative_intensity": null, "raman_active": true, "kinetic_energy": "O 45%, As 28%, Fe 27%"}, {"frequency_cm-1": 103, "symmetry": "Bg", "relative_intensity": null, "raman_active": true, "kinetic_energy": "O 52%, As 29%, Fe 19%"}, {"frequency_cm-1": 121, "symmetry": "Au (∥ b)", "relative_intensity": 0, "raman_active": false, "kinetic_energy": "O 37%, Fe 31%, As 31%"}, {"frequency_cm-1": 127, "symmetry": "Bg", "relative_intensity": null, "raman_active": true, "kinetic_energy": "O 57%, As 34%"}, {"frequency_cm-1": 131, "symmetry": "Bu (⊥ b)", "relative_intensity": 1, "raman_active": false, "kinetic_energy": "O 64%, Fe 19%, As 18%"}, {"frequency_cm-1": 137, "symmetry": "Bu (⊥ b)", "relative_intensity": 3, "raman_active": false, "kinetic_energy": "O 65%, As 27%"}, {"frequency_cm-1": 142, "symmetry": "Ag", "relative_intensity": null, "raman_active": true, "kinetic_energy": "O 43%, Fe 40%, As 17%"}, {"frequency_cm-1": 144, "symmetry": "Bg", "relative_intensity": null, "raman_active": true, "kinetic_energy": "O 62%, As 25%"}, {"frequency_cm-1": 150, "symmetry": "Ag", "relative_intensity": null, "raman_active": true, "kinetic_energy": "O 65%, As 20%"}, {"frequency_cm-1": 151, "symmetry": "Au (∥ b)", "relative_intensity": 0, "raman_active": false, "kinetic_energy": "As 45%, O 37%, Fe 18%", "motion": "shifts AsO₄ groups"}, {"frequency_cm-1": 165, "symmetry": "Bg", "relative_intensity": null, "raman_active": true, "kinetic_energy": "O 52%, Fe 27%, As 21%"}, {"frequency_cm-1": 174, "symmetry": "Au (∥ b)", "relative_intensity": 4, "raman_active": false, "kinetic_energy": "O 63%, Fe 36%"}, {"frequency_cm-1": 181, "symmetry": "Ag", "relative_intensity": null, "raman_active": true, "kinetic_energy": "O 45%, As 35%, Fe 21%"}, {"frequency_cm-1": 197, "symmetry": "Au (∥ b)", "relative_intensity": 0, "raman_active": false, "kinetic_energy": "O 78%", "motion": "turns AsO₄ groups"}, {"frequency_cm-1": 205, "symmetry": "Bg", "relative_intensity": null, "raman_active": true, "kinetic_energy": "O 35%, Fe 34%, As 31%", "motion": "shifts AsO₄ groups"}, {"frequency_cm-1": 206, "symmetry": "Au (∥ b)", "relative_intensity": 0, "raman_active": false, "kinetic_energy": "O 50%, Fe 29%, As 21%"}, {"frequency_cm-1": 208, "symmetry": "Bu (⊥ b)", "relative_intensity": 3, "raman_active": false, "kinetic_energy": "O 79%, Fe 16%", "motion": "turns AsO₄ groups"}, {"frequency_cm-1": 217, "symmetry": "Ag", "relative_intensity": null, "raman_active": true, "kinetic_energy": "O 72%, As 22%"}, {"frequency_cm-1": 227, "symmetry": "Bg", "relative_intensity": null, "raman_active": true, "kinetic_energy": "O 68%, Fe 22%"}, {"frequency_cm-1": 230, "symmetry": "Bu (⊥ b)", "relative_intensity": 13, "raman_active": false, "kinetic_energy": "O 80%, Fe 17%"}, {"frequency_cm-1": 231, "symmetry": "Bg", "relative_intensity": null, "raman_active": true, "kinetic_energy": "O 64%, Fe 34%"}, {"frequency_cm-1": 242, "symmetry": "Ag", "relative_intensity": null, "raman_active": true, "kinetic_energy": "O 57%, Fe 40%"}, {"frequency_cm-1": 243, "symmetry": "Bu (⊥ b)", "relative_intensity": 12, "raman_active": false, "kinetic_energy": "O 50%, Fe 39%"}, {"frequency_cm-1": 247, "symmetry": "Au (∥ b)", "relative_intensity": 16, "raman_active": false, "kinetic_energy": "O 62%, Fe 36%"}, {"frequency_cm-1": 253, "symmetry": "Au (∥ b)", "relative_intensity": 5, "raman_active": false, "kinetic_energy": "O 76%, Fe 17%"}, {"frequency_cm-1": 262, "symmetry": "Ag", "relative_intensity": null, "raman_active": true, "kinetic_energy": "Fe 62%, O 35%"}, {"frequency_cm-1": 271, "symmetry": "Bu (⊥ b)", "relative_intensity": 1, "raman_active": false, "kinetic_energy": "O 57%, Fe 32%"}, {"frequency_cm-1": 274, "symmetry": "Au (∥ b)", "relative_intensity": 12, "raman_active": false, "kinetic_energy": "O 74%"}, {"frequency_cm-1": 292, "symmetry": "Bg", "relative_intensity": null, "raman_active": true, "kinetic_energy": "Fe 48%, O 36%, As 16%"}, {"frequency_cm-1": 308, "symmetry": "Bg", "relative_intensity": null, "raman_active": true, "kinetic_energy": "O 73%", "motion": "bends AsO₄ groups"}, {"frequency_cm-1": 329, "symmetry": "Ag", "relative_intensity": null, "raman_active": true, "kinetic_energy": "O 72%, As 16%", "motion": "bends AsO₄ groups"}, {"frequency_cm-1": 342, "symmetry": "Bu (⊥ b)", "relative_intensity": 14, "raman_active": false, "kinetic_energy": "O 71%, As 26%", "motion": "bends AsO₄ groups"}, {"frequency_cm-1": 345, "symmetry": "Ag", "relative_intensity": null, "raman_active": true, "kinetic_energy": "O 63%, As 22%, Fe 16%", "motion": "bends AsO₄ groups"}, {"frequency_cm-1": 347, "symmetry": "Au (∥ b)", "relative_intensity": 0, "raman_active": false, "kinetic_energy": "O 70%, As 22%", "motion": "bends AsO₄ groups"}, {"frequency_cm-1": 364, "symmetry": "Bg", "relative_intensity": null, "raman_active": true, "kinetic_energy": "O 55%, Fe 23%, As 22%", "motion": "bends AsO₄ groups"}, {"frequency_cm-1": 364, "symmetry": "Bu (⊥ b)", "relative_intensity": 7, "raman_active": false, "kinetic_energy": "O 53%, As 31%, Fe 16%", "motion": "bends AsO₄ groups"}, {"frequency_cm-1": 380, "symmetry": "Bu (⊥ b)", "relative_intensity": 26, "raman_active": false, "kinetic_energy": "Fe 48%, O 48%"}, {"frequency_cm-1": 382, "symmetry": "Ag", "relative_intensity": null, "raman_active": true, "kinetic_energy": "O 81%, Fe 16%"}, {"frequency_cm-1": 392, "symmetry": "Bg", "relative_intensity": null, "raman_active": true, "kinetic_energy": "O 82%"}, {"frequency_cm-1": 414, "symmetry": "Bu (⊥ b)", "relative_intensity": 3, "raman_active": false, "kinetic_energy": "O 71%, As 23%", "motion": "bends AsO₄ groups"}, {"frequency_cm-1": 418, "symmetry": "Au (∥ b)", "relative_intensity": 15, "raman_active": false, "kinetic_energy": "O 51%, Fe 33%, As 16%", "motion": "stretches Fe–O"}, {"frequency_cm-1": 431, "symmetry": "Au (∥ b)", "relative_intensity": 9, "raman_active": false, "kinetic_energy": "O 65%, As 21%", "motion": "bends AsO₄ groups"}, {"frequency_cm-1": 437, "symmetry": "Au (∥ b)", "relative_intensity": 4, "raman_active": false, "kinetic_energy": "O 66%, As 25%", "motion": "bends AsO₄ groups"}, {"frequency_cm-1": 438, "symmetry": "Ag", "relative_intensity": null, "raman_active": true, "kinetic_energy": "O 55%, As 25%, Fe 20%"}, {"frequency_cm-1": 461, "symmetry": "Bg", "relative_intensity": null, "raman_active": true, "kinetic_energy": "O 54%, Fe 24%, As 22%", "motion": "bends AsO₄ groups"}, {"frequency_cm-1": 461, "symmetry": "Bu (⊥ b)", "relative_intensity": 8, "raman_active": false, "kinetic_energy": "O 58%, Fe 27%, As 15%", "motion": "stretches Fe–O"}, {"frequency_cm-1": 467, "symmetry": "Ag", "relative_intensity": null, "raman_active": true, "kinetic_energy": "O 84%", "motion": "bends AsO₄ groups"}, {"frequency_cm-1": 493, "symmetry": "Ag", "relative_intensity": null, "raman_active": true, "kinetic_energy": "O 64%, As 20%, Fe 16%", "motion": "bends AsO₄ groups"}, {"frequency_cm-1": 495, "symmetry": "Bu (⊥ b)", "relative_intensity": 57, "raman_active": false, "kinetic_energy": "O 86%", "motion": "bends AsO₄ groups"}, {"frequency_cm-1": 499, "symmetry": "Bg", "relative_intensity": null, "raman_active": true, "kinetic_energy": "O 89%", "motion": "bends AsO₄ groups"}, {"frequency_cm-1": 505, "symmetry": "Bg", "relative_intensity": null, "raman_active": true, "kinetic_energy": "O 68%, As 17%, Fe 15%", "motion": "bends AsO₄ groups"}, {"frequency_cm-1": 535, "symmetry": "Au (∥ b)", "relative_intensity": 1, "raman_active": false, "kinetic_energy": "O 87%", "motion": "bends AsO₄ groups"}, {"frequency_cm-1": 711, "symmetry": "Au (∥ b)", "relative_intensity": 55, "raman_active": false, "kinetic_energy": "O 85%", "motion": "stretches As–O antisymmetrically"}, {"frequency_cm-1": 718, "symmetry": "Bu (⊥ b)", "relative_intensity": 18, "raman_active": false, "kinetic_energy": "O 86%", "motion": "stretches As–O antisymmetrically"}, {"frequency_cm-1": 798, "symmetry": "Ag", "relative_intensity": null, "raman_active": true, "kinetic_energy": "O 89%", "motion": "stretches As–O antisymmetrically"}, {"frequency_cm-1": 803, "symmetry": "Bg", "relative_intensity": null, "raman_active": true, "kinetic_energy": "O 88%", "motion": "stretches As–O antisymmetrically"}, {"frequency_cm-1": 827, "symmetry": "Au (∥ b)", "relative_intensity": 55, "raman_active": false, "kinetic_energy": "O 84%, As 15%", "motion": "stretches As–O antisymmetrically"}, {"frequency_cm-1": 830, "symmetry": "Ag", "relative_intensity": null, "raman_active": true, "kinetic_energy": "O 86%", "motion": "stretches As–O antisymmetrically"}, {"frequency_cm-1": 835, "symmetry": "Bu (⊥ b)", "relative_intensity": 100, "raman_active": false, "kinetic_energy": "O 85%", "motion": "stretches As–O antisymmetrically"}, {"frequency_cm-1": 836, "symmetry": "Bg", "relative_intensity": null, "raman_active": true, "kinetic_energy": "O 84%, As 15%", "motion": "stretches As–O antisymmetrically"}, {"frequency_cm-1": 841, "symmetry": "Ag", "relative_intensity": null, "raman_active": true, "kinetic_energy": "O 86%", "motion": "stretches As–O antisymmetrically"}, {"frequency_cm-1": 892, "symmetry": "Bu (⊥ b)", "relative_intensity": 64, "raman_active": false, "kinetic_energy": "O 88%", "motion": "stretches As–O antisymmetrically"}, {"frequency_cm-1": 902, "symmetry": "Bg", "relative_intensity": null, "raman_active": true, "kinetic_energy": "O 95%", "motion": "stretches As–O"}, {"frequency_cm-1": 904, "symmetry": "Au (∥ b)", "relative_intensity": 8, "raman_active": false, "kinetic_energy": "O 96%", "motion": "stretches As–O"}, {"frequency_cm-1": 914, "symmetry": "Ag", "relative_intensity": null, "raman_active": true, "kinetic_energy": "O 99%", "motion": "stretches As–O symmetrically"}, {"frequency_cm-1": 916, "symmetry": "Bu (⊥ b)", "relative_intensity": 12, "raman_active": false, "kinetic_energy": "O 95%", "motion": "stretches As–O"}, {"frequency_cm-1": 919, "symmetry": "Au (∥ b)", "relative_intensity": 4, "raman_active": false, "kinetic_energy": "O 85%", "motion": "stretches As–O antisymmetrically"}, {"frequency_cm-1": 956, "symmetry": "Bg", "relative_intensity": null, "raman_active": true, "kinetic_energy": "O 86%", "motion": "stretches As–O antisymmetrically"}]}, "ground_state": {"method": "r²SCAN+U", "program": "dft", "energy_above_hull_meV_per_atom": 0, "magnetic_order": "antiferromagnetic"}, "notes_on_the_results": {"notes": ["The Born charges, as means over directions and each element's atoms, are 3.62 for Fe, 4.39 for As and −2.00 for O. A line's dipole needn't follow from the mean Born charges, since their principal values run from −3.60 to −1.01 for O.", "The remaining notes are on the crystal's structure and ground state.", "A non-collinear magnetic order, of which none was calculated, is likely to be lower."]}, "run_times": {"this_property": ["r²SCAN+U finite-difference Γ-point phonons with their ground state (24 atoms, 60 k-points, spin-polarised): 40 min on 16 vCPUs (AMD EPYC).", "r²SCAN+U single point with Berry-phase polarisation, 37 runs (24 atoms, 96 k-points, spin-polarised): 2.0 to 3.4 min each on 16 vCPUs (AMD EPYC), summing to 93 min.", "HSE06 single point (24 atoms, 20 k-points, spin-polarised): 82 s on 16 vCPUs (AMD EPYC).", "HSE06 DFPT permittivity and Born charges with their ground state (24 atoms, 20 k-points, spin-polarised): 19 min on 32 vCPUs (AMD EPYC).", "Together these used 46 vCPU-hours."]}}